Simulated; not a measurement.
{"material": "an amorphous solid of 15.0% As, 10.0% Si, 75.0% Te by atoms", "nominal_atomic_percent": {"As": 15.0, "Si": 10.0, "Te": 75.0}, "how_its_cells_were_made": "A learned potential (a NEP) cooled 6 melts of about 100 atoms (starting temperature 1200 K) at 0.7 K/ps, under 0.3 GPa, and another, PET-MAD, annealed them. VASP, in r²SCAN+rVV10 without spin, then relaxed each glass's atoms and volume at 0 K. The melts were cooled under a load, which was chosen to bring six trial glasses near their measured densities. So fast a quench leaves more disorder than a real glass has, and the composition may really crystallise or unmix.", "cell": "Number 2 of 6. One cell's values scatter about the glass's.", "atoms_in_the_cell": {"As": 16, "Si": 10, "Te": 77}, "structure": {"method": "A learned potential's quench, last relaxed in r²SCAN+rVV10 by our DFT code.", "cubic_cell_side_angstrom": 15.289, "positions_angstrom": {"As": [[12.46, 6.41, 2.11], [3.91, 14.99, 14.57], [13.82, 5.99, 6.94], [2.31, 10.35, 11.04], [5.17, 9.61, 8.3], [15.26, 11.18, 10.62], [4.81, 8.26, 10.4], [4.77, 0.71, 6.85], [5.79, 8.31, 2.81], [2.75, 9.44, 7.59], [6.65, 6.61, 10.11], [13.73, 8.54, 1.82], [12.99, 13.13, 3.76], [9.67, 13.45, 8.89], [4.69, 11.24, 4.68], [4.93, 4.84, 10.1]], "Si": [[14.59, 8.46, 4.09], [12.0, 15.27, 3.93], [5.06, 1.24, 0.72], [5.86, 13.03, 1.71], [3.03, 9.58, 5.22], [2.54, 11.81, 7.9], [10.93, 13.44, 0.84], [0.24, 0.81, 3.78], [10.53, 11.13, 0.48], [10.72, 12.77, 12.38]], "Te": [[9.19, 3.92, 9.66], [5.78, 0.03, 2.84], [9.96, 14.51, 14.04], [13.39, 1.9, 2.99], [6.08, 9.96, 12.03], [11.22, 11.69, 7.67], [0.2, 12.63, 8.46], [3.88, 7.32, 4.42], [11.75, 3.04, 0.27], [0.35, 2.39, 7.41], [0.65, 10.7, 14.98], [7.83, 11.68, 2.6], [6.53, 2.88, 9.29], [1.01, 6.68, 1.72], [13.07, 3.44, 6.8], [2.49, 5.35, 13.05], [12.8, 1.19, 11.16], [6.87, 2.74, 12.74], [13.61, 0.43, 13.72], [0.18, 6.2, 4.79], [5.34, 6.65, 0.83], [1.76, 2.41, 5.02], [11.87, 10.86, 13.61], [8.68, 12.19, 10.97], [6.23, 3.08, 6.26], [3.59, 5.76, 8.01], [1.21, 3.0, 12.18], [9.89, 15.09, 2.52], [4.17, 0.85, 12.21], [3.36, 13.16, 5.93], [1.44, 7.94, 14.57], [7.48, 6.22, 12.58], [3.35, 1.73, 8.77], [8.57, 8.32, 8.27], [11.62, 0.3, 6.39], [3.88, 12.23, 10.01], [13.77, 3.84, 12.22], [13.47, 13.44, 1.15], [3.79, 11.65, 2.25], [8.61, 8.75, 12.27], [1.13, 5.29, 9.11], [9.31, 10.25, 6.33], [8.13, 10.37, 0.1], [5.71, 3.95, 3.47], [0.93, 10.4, 4.08], [12.39, 5.26, 10.15], [0.32, 13.86, 13.07], [10.32, 3.84, 3.41], [1.5, 14.98, 1.93], [0.94, 7.07, 11.27], [7.33, 12.56, 7.54], [6.32, 7.81, 6.69], [13.0, 9.32, 5.81], [7.39, 2.05, 0.1], [9.84, 4.16, 6.13], [14.59, 8.94, 9.31], [11.43, 9.93, 2.53], [8.24, 13.8, 5.19], [11.92, 9.2, 10.02], [9.5, 2.09, 11.75], [4.34, 8.56, 14.34], [11.83, 7.24, 12.04], [11.55, 6.92, 6.09], [6.01, 13.31, 14.5], [8.01, 7.28, 3.83], [12.25, 13.6, 10.53], [8.97, 1.23, 6.12], [14.07, 4.87, 0.73], [10.35, 4.86, 14.01], [8.09, 5.01, 2.17], [14.99, 14.06, 5.17], [2.76, 11.46, 13.41], [1.71, 15.15, 11.06], [1.29, 1.76, 0.06], [3.47, 3.15, 1.25], [10.46, 7.07, 0.48], [6.09, 14.79, 8.78]]}}, "density": {"method": "The volume that VASP's r²SCAN+rVV10 gave after the learned potential's quench.", "known_error": "It was about 4% under the measured density in 32 chalcogenide glasses and films.", "g_per_cm3": 5.25}, "thermal_conductivity": {"method": "Calculated by the harmonic theory of Allen and Feldman, in r²SCAN+rVV10 without spin, by our plane-wave PAW DFT code. That relaxed the cell's atoms again at its volume, to 0.003 eV/Å, and found its force constants by perturbation theory, at 300 eV and Γ. They were interpolated to 4×4×4 wavevectors, with the long-ranged forces of the Born charges. A mode's diffusivity sums its couplings to the others by the heat flux, and we gave that sum's delta function a Gaussian's standard deviation of 0.28 meV, which is four spacings of the lower half of the modes. The modes have Bose–Einstein statistics, and the structure is frozen at every temperature. Anharmonicity, the long free paths of sound waves, any electrons' heat and a film's interfaces are left out.", "known_error": "It usually reads low, and it failed its check on changes. For about 35 chalcogenide glasses and films at room temperature, it gave a median of about 0.75 of the measured value, and 0.6 to 1.15 for eight in ten. Most bulk selenides read about 0.7, as did Ge₂Sb₂Te₅, the best-measured film, while one laboratory's films and two Te-rich glasses mostly read high. It followed the changes among bulk Ge–Ga–Se glasses, but among like tellurides it did worse than assuming none. Other temperatures are unchecked, and many such glasses soften or crystallise below 600 K.", "cautions": ["Some of these results are doubtful; see the notes after them."], "at_300_k_w_per_m_k": 0.133, "along_x_y_and_z_at_300_k_w_per_m_k": [0.13, 0.136, 0.133], "by_temperature_w_per_m_k": {"100 K": 0.126, "150 K": 0.13, "200 K": 0.132, "250 K": 0.133, "300 K": 0.133, "400 K": 0.134, "500 K": 0.134, "600 K": 0.134}, "notes_on_the_results": {"cautions": ["In this cell, some interpolated modes away from Γ are imaginary, and are left out."]}}, "dielectric_response": {"method": "Perturbation theory in r²SCAN+rVV10 by our DFT code, on one shifted k-point, with the ions' part from the harmonic modes at Γ. One soft mode can dominate that part in a cell.", "known_error": "These weren't checked against measurements, and defect levels in a quenched cell's gap can inflate them. In 99 chalcogenide cells the electronic constant was a median 6% above that of a method in VASP, and the static one 9%. In this cell, the program warned that the k-points may be too few for this response.", "electronic_dielectric_constant": 16.7, "static_dielectric_constant": 33.0, "mean_born_charges_e": {"As": 0.77, "Si": 1.97, "Te": -0.42}}, "run_times": ["r²SCAN+rVV10 relaxation, perturbation theory with a field and Allen–Feldman sums in our DFT code (103 atoms): 3,512 s on 16 vCPUs (AMD EPYC)."]}